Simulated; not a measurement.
{"formula": "SrAuF4", "space_group": "I4/mcm", "property": "orbital make-up of the electronic states", "method": {"name": "r²SCAN, with Löwdin's projections of the states", "program": "our DFT code", "known_error": "In our tests on 61 crystals, our DFT code and VASP agreed within 0.05 eV on a centre and 1 point on a share nine times in ten, but another choice of orbitals often changes a share by 10 to 60% of itself, and typically moves a centre by 0.1 eV, or by 0.3 for an early metal's d and 0.7 for a metal's p."}, "notes": ["Our DFT code projects the states on free atoms' orbitals, made orthogonal by Löwdin's method, and our own script averages over energy, so counts and shares are approximate.", "A shell's centre is the mean energy of the middle 80% of its filled states, over all its element's atoms, and its marks are the means around their 10% and 90% points. Its count includes its share of the bonds, so a formally empty shell has one too.", "What a shell has below the lowest energy that is counted, as in the 2s bands of N, O and F, is left out, so its count can be short.", "Energies are from the valence-band top, and states are counted down to −12 eV. A shell may have gaps between its marks, so its centre is a mean and needn't be a level. Weight in a distant band can pull a mark far out, and the centre too.", "The shares of the highest filled and the lowest empty state are means over any states that are degenerate with them. Those within 0.3 eV can differ, since a flatter band nearby can outweigh that state.", "The rest of the states lies in shells that aren't named, such as most elements' outer s, or in no orbital, as between the atoms. Most metals' empty p shells aren't projected on, so their neighbours' counts and shares take in part of that weight.", "The empty d shell of Sr is projected on for the shares, and not for the counts.", "The d shell of Sr is wide enough to take in part of the neighbours' states, so its weight in the filled states can be too high.", "These states are calculated without spin–orbit coupling, which would split Au 5d.", "The remaining notes are on the crystal's structure and ground state.", "With spin–orbit coupling a gap in r²SCAN is usually too narrow, so it needn't be nearer the real one than the gap without.", "r²SCAN can choose the wrong magnetic order, or give one to a crystal that really has none."], "caution": "The crystal's structure or ground state is in some doubt; see the notes after the results.", "values": {"filled_shells": {"Au 5d": {"electrons_per_atom": 9.1, "centre_eV": -2.58, "lower_mark_eV": -5.5, "upper_mark_eV": -1.1}, "F 2p": {"electrons_per_atom": 5.7, "centre_eV": -4.0, "lower_mark_eV": -5.5, "upper_mark_eV": -2.3}}, "shares_within_0.3_eV_of_the_valence_band_top_percent": {"Au 5d": 53, "F 2p": 43, "Sr 4d": 1, "the rest": 3}, "shares_within_0.3_eV_of_the_conduction_band_bottom_percent": {"Au 5d": 63, "F 2p": 32, "Sr 4d": 1, "the rest": 4}, "shares_of_the_highest_filled_state_percent": {"Au 5d": 53, "F 2p": 44, "the rest": 3}, "shares_of_the_lowest_empty_state_percent": {"Au 5d": 63, "F 2p": 31, "Sr 4d": 2, "the rest": 4}}, "structure": {"cell": {"a": 5.825, "c": 11.212}, "sites": [["Sr", "4a", 0, 0, 0.25], ["Au", "4d", 0, 0.5, 0], ["F", "16l", 0.181, 0.681, 0.1336]], "relaxed_in": "r²SCAN", "starting_structure": "a calculated one from the Alexandria database"}, "ground_state": {"method": "r²SCAN", "program": "our DFT code", "energy_above_hull_meV_per_atom": 56, "magnetic_order": "antiferromagnetic"}, "notes_on_the_results": {"notes": ["The remaining notes are on the crystal's structure and ground state.", "Without a U, the gap in r²SCAN of a compound with moments on an open d shell can be several times too narrow."]}, "run_times": {"this_property": ["Our DFT code, r²SCAN single point with density of states, 2 runs (24 atoms, 75 k-points, 500-point k-mesh for the density of states, spin-polarised): 51 to 57 s each on 16 vCPUs (AMD EPYC).", "Of these, the runs added for the analysis of the shells (methods run: r²SCAN) used 15 vCPU-minutes.", "Of these, the runs added for the analysis of the band edges (methods run: r²SCAN) used 14 vCPU-minutes.", "A calculation may also rest on runs that weren't added for it."]}}